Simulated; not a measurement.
{"fragment": "cyclo[CH2CH2CH2CH2CH]", "formula": "C5H9", "face": "Ni(111)", "about": "Part of a network of reactions for the thermal atomic layer deposition of Ni on itself. The slab was cut from the crystal at rev-vdW-DF2's lattice (a = 3.497 Å), and is 6.1 Å thick, with its lowest 50% of atoms held. It's a magnet in rev-vdW-DF2, with up to 0.7 μB on an atom, and the learned potentials that proposed its structures take no spin. In rev-vdW-DF2's tests of this slab with Cl, CO and an adatom, a finer k-mesh than the energies' moved an energy of adsorption by up to 0.01 eV (0.8%), a wider cell (where the site was the same) by 0.007 eV (0.4%), and more held layers by 0.01 eV (0.6%), where the percentages are of those energies' mean size. r²SCAN+rVV10 makes the clean slab a stronger magnet than rev-vdW-DF2 does (0.81 μB an atom against 0.65), and can stand apart on it: counted from CH₄ and H₂, it puts a C atom 0.48 eV higher, against at most 0.13 on the pure metals without spin.", "method": "Plane-wave PAW DFT. rev-vdW-DF2 made the structures and vibrations, from starts that learned potentials proposed, and r²SCAN+rVV10, optB88-vdW and RPBE are single points on those structures. optB88-vdW is close kin to rev-vdW-DF2, so their agreement shows little, and RPBE has no dispersion, so it binds large fragments too weakly. A star marks what is adsorbed. Each fragment is alone in its cell on a clean face, where a film that grows is crowded and rough. Energies are electronic, with no zero-point energy unless they say so. The slab is Ni64, with its lowest 32 atoms held, in a cell of 0.85 nm² by 25 Å, with a dipole correction. Its k-mesh is 2×2 shifted for structures and 3×3 shifted for energies, which are extrapolated from a Gaussian smearing of 0.2 eV. Each energy had a search for lower electronic states. rev-vdW-DF2's also tested for a magnet, and the other methods have spin only where it found one. Free molecules and solids were relaxed in rev-vdW-DF2 too, in cells and meshes of their own, and each method has one cutoff for them and the slab. Atoms count as bonded within 1.22 times the sum of their covalent radii plus 0.1 Å, and hollows of different stacking aren't told apart. Wavenumbers are with the slab held still, so by the reduced mass the stretch of a bond to one of its atoms is too low, by up to about half where that atom is much the lighter.", "search": "The learned potential PET-MAD relaxed 112 starts, which were made by docking it at random sites. It then tried 96 changes to the lowest. Another learned potential relaxed 144 more starts. DFT relaxed 5 of the proposed structures.", "known_errors": ["Against 9 binding energies of H, O and small molecules on Ru, Rh and Ir, derived from measurements, the mean absolute error was 0.33 eV (29% of the mean size) in rev-vdW-DF2, 0.49 (43%) in r²SCAN+rVV10, 0.33 (29%) in optB88-vdW and 0.29 (25%) in RPBE. In rev-vdW-DF2, all of them were too strong. RPBE's error is mostly that of NH₃ and two alkanes, which it binds too weakly or not at all. In rev-vdW-DF2, 7 differences between them of over 0.2 eV (0.61 on average) were 25% off, and 100% had the right sign. So rev-vdW-DF2 missed our pass mark (0.2 eV and 25%, with differences under 50% off and 85% right in sign). Trends between faces are barely tested. No measured case had a halogen, a precursor or a large ligand, or was on Mo or a compound.", "A random 75 early fragments were searched again, about three times as hard and from another seed. In rev-vdW-DF2 that found a state over 0.1 eV lower (3% of a mean formation energy) in 6 of them, by at most 0.8 eV. The larger ones among them had had about 50 to 65 starts on PET-MAD, where later ones have 112."], "first_starts_that_became_something_else_on_PET-MAD": {"cyclo[CH2CH2CH2CHCH]* + H*": 5}, "formation_energy_eV": {"reaction": "5 CH4(g) → cyclo[CH2CH2CH2CH2CH]* + 5.5 H2(g)", "rev-vdW-DF2": 3.63, "r²SCAN+rVV10": 3.96, "optB88-vdW": 3.72, "RPBE": 5.58, "range": "1.95 eV, 46% of their mean size (0.33 eV without RPBE)", "signs": "agree"}, "in_rev-vdW-DF2": {"bonded": "C to 3 Ni; C to 1 Ni", "bonds_to_the_slab_Å": {"C1–Ni(s)": [2.1, 2.14, 2.29], "C3–Ni(s)": [2.32]}, "own_bonds_Å": {"C1–C3": 1.54, "C3–H4": 1.15, "C3–C6": 1.54, "C6–C9": 1.53, "C1–C12": 1.55, "C9–C12": 1.53, "C12–H13": 1.14}, "bader_charge_e": -0.21, "bader_charges_e": {"C1": -0.28, "C3": -0.03, "C6": 0.05, "C9": 0.04, "C12": -0.02}, "work_function_eV": {"clean": 5.33, "with_it": 4.11}, "d_band_centre_of_the_bonded_atoms_when_clean_eV": -1.46, "moment_of_the_cell_μB": {"clean": 41.45, "with_it": 40.79}, "largest_move_of_a_slab_atom_Å": 0.15, "wavenumbers_cm-1": "66 69 120 135 163 200 270 311 539 620 776 821 828 848 894 897 981 1004 1012 1051 1122 1137 1181 1190 1214 1254 1259 1283 1294 1389 1422 1431 1442 2335 2447 2550 2874 2935 2937 2982 2995 2997", "poses_and_their_eV_above_it_on_the_structures_mesh": [["C to 3 Ni; C to 1 Ni", 0.0], ["C to 2 Ni; H to 1 Ni", 0.04], ["C to 1 Ni", 0.06], ["C to 1 Ni", 0.08]], "structure_Å": "C1 0.00 0.00 1.73; H2 0.92 0.65 1.90; C3 0.23 -1.36 2.43; H4 -0.05 -2.27 1.78; H5 1.29 -1.52 2.66; C6 -0.70 -1.38 3.65; H7 -0.17 -0.93 4.51; H8 -1.01 -2.40 3.93; C9 -1.88 -0.49 3.23; H10 -2.48 -0.12 4.07; H11 -2.55 -1.05 2.55; C12 -1.21 0.64 2.44; H13 -1.99 1.16 1.79; H14 -0.86 1.47 3.09; Ni(s) -0.17 -1.43 0.15; Ni(s) -1.42 0.74 0.09; Ni(s) 1.07 0.73 0.07"}, "run_times": ["a search for a fragment's poses with the learned potential PET-MAD (78 atoms): 529 s on 16 vCPUs (AMD EPYC).", "relaxations with a learned potential, and not DFT (78 atoms): 18 s on one shared H100.", "rev-vdW-DF2 relaxation of a slab, 6 runs (64 to 78 atoms): 78 to 671 s each on 16 vCPUs (AMD EPYC, Intel Xeon).", "rev-vdW-DF2 single point on a slab, with a search for lower electronic states, 4 runs (64 to 78 atoms): 123 to 237 s each on 16 vCPUs (AMD EPYC, Intel Xeon).", "r²SCAN+rVV10 single point on a slab, with a search for lower electronic states, 2 runs (64 to 78 atoms): 780 to 859 s each on 16 vCPUs (AMD EPYC).", "optB88-vdW single point on a slab, with a search for lower electronic states, 2 runs (64 to 78 atoms): 346 to 463 s each on 16 vCPUs (AMD EPYC, Intel Xeon).", "RPBE single point on a slab, with a search for lower electronic states, 2 runs (64 to 78 atoms): 187 to 528 s each on 16 vCPUs (Intel Xeon).", "rev-vdW-DF2 force constants of an adsorbate by finite differences in the DFT code, 3 runs (78 atoms): 705 to 1,995 s each on 16 vCPUs (AMD EPYC, Intel Xeon)."]}